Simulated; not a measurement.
{"formula": "CaNi5As2", "space_group": "Immm", "property": "orbital make-up of the electronic states", "method": {"name": "r²SCAN, with Löwdin's projections of the states", "program": "our DFT code", "known_error": "In our tests on 61 crystals, our DFT code and VASP agreed within 0.05 eV on a centre and 1 point on a share nine times in ten, but another choice of orbitals often changes a share by 10 to 60% of itself, and typically moves a centre by 0.1 eV, or by 0.3 for an early metal's d and 0.7 for a metal's p."}, "notes": ["Our DFT code projects the states on free atoms' orbitals, made orthogonal by Löwdin's method, and our own script averages over energy, so counts and shares are approximate.", "A shell's centre is the mean energy of the middle 80% of its filled states, over all its element's atoms, and its marks are the means around their 10% and 90% points. Its count includes its share of the bonds, so a formally empty shell has one too.", "Energies are from the Fermi level, and states are counted down to −12 eV, or −17 for As 4s and As 4p. A shell may have gaps between its marks, so its centre is a mean and needn't be a level. Weight in a distant band can pull a mark far out, and the centre too.", "Densities of states are of both spins, and are converged to about 5%, except beside narrow peaks and in dips. Those at the Fermi level are averaged over about 0.1 eV, so beside a steep edge they take in its tail.", "The rest of the states lies in shells that aren't named, such as most elements' outer s, or in no orbital, as between the atoms. Most metals' empty p shells aren't projected on, so their neighbours' counts and shares take in part of that weight.", "The empty d shell of Ca is projected on for the shares, and not for the counts.", "The d shell of Ca is wide enough to take in part of the neighbours' states, so its weight at the Fermi level can be too high."], "caution": "The crystal's structure or ground state is in some doubt; see the notes after the results.", "structure": {"cell": {"a": 3.724, "b": 6.623, "c": 9.028}, "sites": [["Ca", "2a", 0, 0, 0], ["Ni", "2d", 0.5, 0, 0.5], ["Ni", "8l", 0, 0.1841, 0.3547], ["As", "4j", 0.5, 0, 0.249]], "relaxed_in": "r²SCAN", "starting_structure": "a calculated one from the Alexandria database"}, "values": {"filled_shells": {"Ni 3d": {"electrons_per_atom": 8.9, "centre_eV": -1.98, "lower_mark_eV": -3.7, "upper_mark_eV": -0.8}, "As 4s": {"electrons_per_atom": 1.7, "centre_eV": -12.5, "lower_mark_eV": -13.4, "upper_mark_eV": -7.4}, "As 4p": {"electrons_per_atom": 4.0, "centre_eV": -4.92, "lower_mark_eV": -6.7, "upper_mark_eV": -1.7}}, "states_at_the_fermi_level_per_eV_per_atom": 0.65, "mean_states_per_eV_per_atom_in_ranges_from_the_fermi_level": {"−1.5 to 0 eV": 1.41, "−0.3 to 0 eV": 0.66, "0 to 0.3 eV": 0.69, "0 to 1.5 eV": 0.46}, "shares_at_the_fermi_level_percent": {"Ni 3d": 72, "As 4p": 15, "Ca 3d": 4, "As 4s": 1, "the rest": 8}, "states_at_the_fermi_level_per_eV_per_atom_of_its_element": {"Ca 3d": 0.21, "Ni 3d": 0.75, "As 4s": 0.03, "As 4p": 0.39}}, "ground_state": {"method": "r²SCAN", "program": "our DFT code", "energy_above_hull_meV_per_atom": 69, "magnetic_order": "ferromagnetic", "kind_of_order_is_decided_in_this_method": false}, "notes_on_the_results": {"notes": ["Within 1.5 eV of the Fermi level the density of states, per eV and atom and averaged over about 0.1 eV, is highest (2.53) at the lower end of that range. Within 1.5 eV of the Fermi level it is lowest (0.30) at the upper end of that range.", "The remaining notes are on the crystal's structure and ground state.", "The magnetic order is undecided, since the lowest states are too close to rank with confidence. DFT often gives a metal weak moments that the real one lacks, so this one's may not be real."]}, "run_times": {"this_property": ["Our DFT code, r²SCAN single point with density of states, 2 runs (8 atoms, 11×11×11 k-mesh, 20×20×20 k-mesh for the density of states, spin-polarised): 2.1 to 2.2 min each on 16 vCPUs (AMD EPYC).", "Of these, the runs added for the analysis of the shells (methods run: r²SCAN) used 35 vCPU-minutes.", "Of these, the runs added for the analysis of the Fermi level (methods run: r²SCAN) used 33 vCPU-minutes.", "A calculation may also rest on runs that weren't added for it."]}}